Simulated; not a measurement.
{"formula": "Li2MnS2", "space_group": "Ibam", "property": "relaxed structure and formation energy", "method": {"name": "r²SCAN", "program": "dft", "known_error": "On compounds other than oxides and halides in our tests, it missed measured formation enthalpies by 0.06 eV per atom and volumes by 1.6% on average. Its competing phases and elements may have used any of our builds. Put on one zero, their energies agreed within 0.13 meV per atom in nine of ten, but about one magnetic run in fifty ended in another state."}, "notes": ["A learned potential took the relaxation's first steps, and DFT finished it. No distortion of lower symmetry was looked for, except any that an order of spins or orbitals brings, so the crystal may be unstable against one.", "The hull is built from a list of measured and predicted phases of these elements, in the same method. Most of those were relaxed by a learned potential and then loosely by DFT, which in a few left the potential's cell as it was.", "In our tests the cohesive energies of 22 transition metals missed by 0.4 eV per atom on average, and a compound carries its elements' errors in proportion.", "The formation energy is relative to bcc Li, antiferromagnetic δ-Mn (lower in r²SCAN than its usual form) and orthorhombic S₈.", "Our list of phases has no other structure of this formula, so none was compared.", "r²SCAN can choose the wrong magnetic order, or give one to a crystal that really has none."], "caution": "Some of these results are doubtful; see the notes after them.", "structure": {"cell": {"a": 6.287, "b": 9.575, "c": 5.787}, "sites": [["Li", "8j", 0.1264, 0.3627, 0], ["Mn", "4a", 0, 0, 0.25], ["S", "8j", 0.2398, 0.1189, 0]], "relaxed_in": "r²SCAN", "before_relaxation": {"source": "a guess, made by putting other elements into another crystal's structure, and relaxing or resizing it with learned potentials", "space_group": "Ibam", "cell": {"a": 6.329, "b": 9.477, "c": 6.171}, "sites": [["Li", "8j", 0.1211, 0.3626, 0], ["Mn", "4a", 0, 0, 0.25], ["S", "8j", 0.2392, 0.115, 0]]}}, "values": {"formation_energy_eV_per_atom": -1.29, "energy_above_hull_meV_per_atom": 65, "cohesive_energy_eV_per_atom": 3.75, "band_gap_eV": 2.48, "gap_is_direct": false, "least_direct_gap_eV": 2.73, "density_g_per_cm3": 2.53, "volume_Å3_per_atom": 17.42, "magnetic_order": "antiferromagnetic", "kind_of_order_is_decided_in_this_method": true, "net_moment_μB_per_formula_unit": 0.0, "dimensions_of_bonding": 3, "is_polar": false, "nearest_neighbours_Å": {"Mn–S": 2.38, "Li–S": 2.44}, "neighbours": {"Li": "5 S (2 at 2.44, 1 at 2.59 and 2 at 3.02 Å) and 2 Mn at 3.06 Å", "Mn": "4 S at 2.38 Å, 2 Mn at 2.89 Å and 4 Li at 3.06 Å [MnS₄ tetrahedron, angles 101 to 123°]", "S": "2 Mn at 2.38 Å and 5 Li (2 at 2.44, 1 at 2.59 and 2 at 3.02 Å)"}, "shortest_distances_of_other_pairs_Å": {"Li–Li": 3.07}, "lowest_mixture_of_other_formulas": [{"formula": "Li2S", "space_group": "Fm-3m", "share_of_atoms": 0.6, "formation_energy_eV_per_atom": -1.511, "structure_is_from": "the Materials Project"}, {"formula": "MnS", "space_group": "F-43m", "share_of_atoms": 0.4, "formation_energy_eV_per_atom": -1.12, "structure_is_from": "the Materials Project"}], "energy_above_that_mixture_meV_per_atom": 65}, "notes_on_the_results": {"notes": ["Through its 5 S, Li shares edges with 7 Li and 2 Mn, and corners with 6 Li (Li–S–Li 103 to 178°) and 6 Mn. Through its 4 S, Mn shares edges with 4 Li and 2 Mn, and corners with 12 Li.", "The MnS in the mixture lies 45 meV per atom below its usual form, which is in space group Fm-3m (COD 9008675).", "The band gap is indirect, from the zone-boundary point k = (0.5, 0, 0.5) to a point near k = (0.48, 0.11, 0). The least direct gap lies at a point near k = (0.6, 0, 0). Here k is in the reciprocal axes of the conventional cell.", "Without a U, the gap in r²SCAN of a compound with moments on an open d shell can be several times too narrow."]}, "run_times": {"relaxation_and_ground_state": ["The learned potential PET-OMat, first guess at the structure, which DFT may not use (10 atoms): 7 s on 4 vCPUs (AMD EPYC).", "r²SCAN single point, 17 runs (spin-polarised): from 6 s (10 atoms, 3×3×3 k-mesh, light settings) to 29 s (10 atoms, 240 k-points) on 4 vCPUs (Intel Xeon), summing to 3.9 min.", "r²SCAN single point, 7 runs (20 atoms, spin-polarised, light settings): from 4 s (108 k-points) to 13 s (32 k-points) on 16 vCPUs, summing to 59 s.", "r²SCAN relaxation, 3 runs (10 atoms, 48 k-points, spin-polarised): from 11 s (2 steps) to 24 s (7 steps) on 4 vCPUs (Intel Xeon), summing to 50 s.", "r²SCAN relaxation, 4 runs (spin-polarised): from 3 s (10 atoms, 5×5×5 k-mesh, 2 steps) to 17 s (20 atoms, 24 k-points, 7 steps) on 16 vCPUs, summing to 29 s.", "r²SCAN single point with band energies, 2 runs (10 atoms, 240 k-points, spin-polarised): 16 s (bands at 77 k-points) and 17 s (bands at 41 k-points) on 16 vCPUs (Intel Xeon).", "r²SCAN single point with band energies (10 atoms, 240 k-points, bands at 10 k-points, spin-polarised): 34 s on 4 vCPUs (Intel Xeon).", "Together these used 54 vCPU-minutes."]}}